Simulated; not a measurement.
{"formula": "Nb2Rh2InSb", "space_group": "I-42d", "property": "band gap", "method": {"name": "HSE06, without phonons or spin–orbit coupling, but for the values that name the coupling", "program": "dft"}, "notes": ["The change that spin–orbit coupling makes to the gap is from HSE06 made self-consistent with it."], "structure": {"cell": {"a": 6.16, "c": 12.345}, "sites": [["Nb", "8c", 0, 0, 0.2467], ["Rh", "8d", 0.2591, 0.25, 0.125], ["In", "4a", 0, 0, 0], ["Sb", "4b", 0, 0, 0.5]], "relaxed_in": "r²SCAN", "starting_structure": "a calculated one from the Open Quantum Materials Database"}, "values": {"band_gap_eV": 0.86, "gap_type": "direct", "valence_top_at": "Γ", "conduction_bottom_at": "Γ", "least_direct_gap_eV": 0.86, "band_gap_with_spin_orbit_eV": 0.81, "least_direct_gap_with_spin_orbit_eV": 0.81}, "ground_state": {"method": "r²SCAN", "program": "dft", "energy_above_hull_meV_per_atom": 0, "band_gap_eV": 0.48, "band_gap_with_spin_orbit_eV": 0.44, "magnetic_order": "none"}, "notes_on_the_results": {"on_the_method": {"known_error": "In our tests on 13 compounds of Ru, Rh or Os without moments, to which it gave under 2.3 eV, HSE06's gap was always wider than the measured one, by 0.35 eV on average."}}, "run_times": {"this_property": ["HSE06 single point with band energies (12 atoms, 75 k-points, bands at 2 k-points): 49 s on 16 vCPUs (AMD EPYC).", "HSE06 single point (12 atoms, 16 k-points): 16 s on 16 vCPUs (AMD EPYC).", "HSE06+SOC single point (12 atoms, 16 k-points): 76 s on 16 vCPUs (AMD EPYC).", "Together these used 38 vCPU-minutes."]}}